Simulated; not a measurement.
{"formula": "TlSrMnCl6", "space_group": "P-3", "property": "band gap", "method": {"name": "HSE06, without phonons or spin–orbit coupling, but for the values that name the coupling", "program": "dft", "known_error": "In our tests on 44 magnetic insulators of 3d metals, HSE06 missed the measured gap, mostly an edge of absorption, by 0.7 eV on average, and was usually too wide."}, "notes": ["HSE06's band edges were sought on its k-mesh, at points where the ground state's bands lie at or near their edges, and where its own levels pointed to a narrower gap. So a place that symmetry doesn't fix is usually taken from those bands, and is only rough.", "That is with the moments along c, and is only an estimate, since a magnet's band edges may be other states in the two methods.", "Coordinates of k are in the reciprocal axes of the conventional cell.", "The remaining notes are on the crystal's structure and ground state.", "r²SCAN+U+rVV10 can choose the wrong magnetic order, or give one to a crystal that really has none."], "structure": {"cell": {"a": 6.986, "c": 11.94}, "sites": [["Tl", "1a", 0, 0, 0], ["Tl", "1b", 0, 0, 0.5], ["Sr", "2d", "1/3", "2/3", 0.2084], ["Mn", "2d", "1/3", "2/3", 0.7324], ["Cl", "6g", 0.0062, 0.3868, 0.6432], ["Cl", "6g", 0.066, 0.7173, 0.8846]], "relaxed_in": "r²SCAN+U+rVV10 (U = 1.7 eV on Mn)", "starting_structure": "a calculated one from the Alexandria database"}, "values": {"band_gap_eV": 1.64, "gap_type": "indirect", "valence_top_at": "near k = (0.04, 0.24, 0.39)", "conduction_bottom_at": "A", "least_direct_gap_eV": 1.75, "least_direct_gap_at": "near k = (0.06, 0.08, 0.46)", "band_gap_with_spin_orbit_eV": 1.65, "sizes_of_the_largest_moments_within_atomic_spheres_μB": {"Mn": 4.37}}, "ground_state": {"method": "r²SCAN+U+rVV10", "program": "dft", "energy_above_hull_meV_per_atom": 83, "band_gap_eV": 1.09, "band_gap_with_spin_orbit_eV": 1.09, "magnetic_order": "antiferromagnetic"}, "notes_on_the_results": {"notes": ["At their nearest, the two edges' k-points lie 0.29 Å⁻¹ apart.", "The gap with spin–orbit coupling is HSE06's, plus the 0.01 eV that the coupling adds to the gap in r²SCAN+U+rVV10 on this structure.", "The remaining notes are on the crystal's structure and ground state.", "The crystal's relaxation began in space group P-31c with 18 atoms in the primitive cell, and didn't keep that symmetry.", "Against the structure on which the magnetic orders were first compared, the lowest one's relaxation shifts atoms by up to 0.50 Å."]}, "run_times": {"this_property": ["HSE06 single point with band energies (18 atoms, 18 k-points, bands at 4 k-points, spin-polarised): 2.9 min on 16 vCPUs (Intel Xeon)."]}}